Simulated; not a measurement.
{"title": "A matched pair for the selective deposition of Ru: Ru(cymene)(chd), with no inhibitor, on TiN(100) and on Si₃N₄", "precursor": "Ru(cymene)(chd) [(1,3-cyclohexadiene)(p-cymene)ruthenium]", "co-reactant": "H₂ [hydrogen]", "series": ["Selective deposition: each precursor, with no inhibitor, on two surfaces. The first is bare TiN(100), and the second is amorphous Si₃N₄ with 4.3 NH₂ and 4.3 NH per nm²"], "method": "Plane-wave PAW DFT, on periodic slabs. Learned potentials quenched any glass and proposed the poses and paths, and r²SCAN+rVV10 refined the lowest, so it gives the structures, bond lengths and charges. The other functionals' energies are single points on those structures, with hybrids only where the slab has a gap. A lower pose or path may exist, and only a few sorts of first reaction were searched.", "known_errors": "Such calculations failed our test of whether they predict a measured selectivity. A kinetic rule, which we fixed beforehand, turned their energies into a call of growth on one surface, on the other, or with no selectivity. It was right for 22 of 50 published cases (44%), where always saying “no selectivity” is right for 25. Of the 25 selective cases it got 6 and had 3 backwards, and it called 9 of the other 25 selective. Where all the functionals agreed it was right for 19 of 38. On 24 further cases it got 11, as does that same guess. This tests the slabs, the energies and that rule together, and says nothing of any one energy's accuracy. The simpler comparisons of rates that are given here weren't tested themselves, and neither they nor the methods' agreement should be read as a forecast of whether or where a film grows. Each surface is one small, ideal patch, which is taken to stay as it is. A rate is that of the most reactive site that was found, however scarce, so a face with few such sites can seem as reactive as one with many. Steps, grain boundaries, dirt, later reactions, the precursor's decomposition in the gas and the growth of nuclei are left out, so a ratio of first steps' rates isn't a film's selectivity. This method's transition states missed our check against measurements: r²SCAN+rVV10 put 18 of 19, mostly of small molecules on silicon and metals, lower against the gas than experiments do, and was off by 0.38 eV on average (76% of their mean size, or 3.7 decades in a rate at 250 °C), and rev-vdW-DF2 by 0.30 eV (59%). A second check judged r²SCAN+rVV10's mean errors by pass marks that we fixed beforehand. Its measurements are mostly of small molecules, and its desorptions mostly of weakly bound ones, near 200 K. The 55 free-energy barriers to desorption from metals were 22% off, mostly too high, which passes, but is no better than guessing one value for all (rev-vdW-DF2 was 30% off, mostly too low, and misses). Without Au and Ag r²SCAN+rVV10's error is 32%, which would miss. The 31 on bare oxides and graphite were 18% off, which passes (rev-vdW-DF2 was 29% off, and misses). The 20 prefactors of desorption were 1.5 decades off, mostly too high, which only just passes, but is no better than guessing one value for all. The 16 free-energy barriers to a first reaction on metals were 26% off, mostly too low, which misses (rev-vdW-DF2 was 26% off, mostly too low, and misses). The 14 free-energy barriers to a layer's decomposition on metals were 51% off, mostly too high, which misses, and is no better than guessing one value for all (rev-vdW-DF2 was 50% off, and misses). The worst was four times too high, in a perfect layer that left its fragments no free site, and 3 more layers gave no value. The 10 chances that a precursor reacts at a collision were 4.2 decades off, too high in 8, which misses, and is no better than guessing one value for all (rev-vdW-DF2 was 4.0 decades off, too high in 8, and misses). About half of those references are our estimates from the dose that saturates a face, whereas the calculation is for its best site. The 12 chances that H₂ or CH₄ reacts at a collision with a metal were 1.6 decades off, too high in 12, which passes (rev-vdW-DF2 was 1.0 decades off, too high in 10, and passes). The 43 full layers' densities were 27% off, which misses. On metals the outcome was right for 42 of 43 molecules that react on heating, and 18 of 27 that leave whole, which misses. Another 5 of its slowest cases hadn't ended. No rate was checked for a precursor of Mo, Ru or Hf, on a native oxide, or for any precursor on a layer. The Si₃N₄ slab isn't in its lowest form. The values here count from the slab as it was prepared, unless they say otherwise.", "definitions": "Energies are electronic ones, in eV, with no zero-point term. A binding energy, a top and a reaction energy count from the surface and the molecule apart, and are negative where they lie lower. A reaction's top is its highest saddle, or what stands in for one, and its products may lie higher still. Its barrier is that top above the whole molecule's bound state, as it's given. No barrier was searched between that state and the gas or a path's start, so the desorption barrier is taken as the binding's size. A reaction's values are those of the site where its path was followed, and its product may lie lower at another. A table of the fastest reaction's rates takes each method's own fastest at each temperature. A star marks what is bound to the surface, and ·H a molecule or ligand that has taken up a hydrogen.", "rates": {"about": "Rates are by transition-state theory, from each named method's energies on r²SCAN+rVV10's structures, with a value for each temperature. The spread is the range of the methods' logarithms. rev-vdW-DF2 and optB88-vdW are close kin, so their agreement shows little. Gases are ideal, with their translation, rigid rotation, symmetry number and spin. Calculated vibrations are r²SCAN+rVV10's harmonic ones, of the whole molecule and of the surface's light atoms that it engages. A small imaginary one counts as real, and any under 50 cm⁻¹ is raised to that. Estimated vibrations come from a rule of ours, which turns a gas's rigid motions into soft vibrations and is fitted to calculated ones, so their prefactors are only typical ones. On 919 calculated states, most of them outside that fit, it misses the free energy's thermal part by 12% on average (about 13-fold in a rate at 280 °C), and by far more with bulky ligands, so it's shifted to match a like calculated state where there is one. Every site is taken to cover 0.2 nm², to match the calculated one, to ignore its neighbours and to trap each molecule that strikes it while it's empty. Desorption follows from that by detailed balance. “At once” marks a constant over kT/h, about 10¹³ s⁻¹, where this theory fails and no spread is given. A reaction's rate is how fast an unreacted site is converted for good, if that were its only reaction. A product can fall back until its by-product leaves, or until a further step uses it up, which is assumed to take a second. Only the time that a site spends unreacted is counted, so a rate can exceed that step's. An H atom that splits off an arriving molecule on a metal is assumed not to return. The rate includes the wait for a molecule, so it can't exceed the collisions, and methods that all reach that limit may still differ on the barrier. Tunnelling, other conformers and a weakly bound molecule's free gliding are left out, so the spread isn't the whole error. These are single steps on an ideal face, and not rates of growth.", "celsius": [150, 250, 350], "pressures_Pa": {"precursor": 10, "co-reactant": 100}}, "surfaces": {"TiN(100)": {"is": "bare TiN(100)", "work_function_eV": {"r²SCAN+rVV10": 2.79}}, "Si₃N₄": {"is": "amorphous Si₃N₄ with 4.3 NH₂ and 4.3 NH per nm²", "note": "This is one patch of 1.2 nm² of one glass, whose sites differ from each other and from other patches'. Its top has tetrahedra that share an edge, which may be unusually reactive.", "slab's_band_edges_from_the_vacuum_eV": {"r²SCAN+rVV10": {"highest_filled": -4.53, "lowest_empty": -0.76}, "HSE06-D3(BJ)": {"highest_filled": -5.15, "lowest_empty": -0.75}}}}, "precursor_on_the_clean_surfaces": {"Si₃N₄": {"cell": "1.16 nm², 105 atoms before the gas, 1×1 k-points and 510 eV", "whole_molecule": {"held_by": "no bond or hydrogen bond, going by distances", "shortest_distances_Å": {"its H to the face's N": 2.4}, "its_most_stretched_bond": "Ru–C, by 3%", "bader_charge_of_the_bound_molecule_e": -0.01, "binding_energy_eV": {"r²SCAN+rVV10": -1.03, "rev-vdW-DF2": -0.89, "optB88-vdW": -1.21, "HSE06-D3(BJ)": -1.17, "ωB97M-V": -1.18, "spread": "0.32 eV (31%)"}, "vibrations": "calculated"}, "fastest_reaction_by_r²SCAN+rVV10_at_250_C": {"equation": "N–H* + Ru(cymene)(chd) → N–Ru(cymene)(chd·H)*", "doubts": ["Some of these results are doubtful; see the notes after them."], "sort": "addition of the face's N–H to its chd ligand and its Ru", "lengths_at_its_top_Å": {"N–H, parting": 1.46, "H–C, forming": 2.49, "Ru–N, forming": 2.06}, "bader_charge_of_the_gas's_atoms_at_its_end_e": 0.48, "reaction_energy_eV": {"r²SCAN+rVV10": -0.18, "rev-vdW-DF2": -0.07, "HSE06-D3(BJ)": -0.24, "ωB97M-V": -0.03}, "vibrations": "calculated", "log10_prefactor_per_second_at_250_C": 13.6, "notes_on_the_results": {"doubts": ["By r²SCAN+rVV10 at 250 °C its product mostly falls back, so its rate rests on the assumed further step, and would be higher if that is quicker.", "On its path the molecule comes near its periodic image, so the values include that contact."]}}, "other_reactions": [{"equation": "N–H* + Ru(cymene)(chd) → N–Ru(chd)(cymene·H)*", "doubts": ["Some of these results are doubtful; see the notes after them."], "r²SCAN+rVV10": {"reaction_energy_eV": 0.37}, "notes_on_the_results": {"doubts": ["At 250 °C its product mostly falls back.", "Its saddle is very loose, or another motion's.", "On its path the molecule comes near its periodic image, so the values include that contact."]}}, {"equation": "Ru(cymene)(chd) → Ru(cymene)* + chd", "doubts": ["Some of these results are doubtful; see the notes after them."], "r²SCAN+rVV10": {"reaction_energy_with_the_by_product_in_the_gas_eV": 2.42, "the_same_with_the_product_settled_to_a_lower_form_which_the_rates_do_not_use_eV": 1.53}, "notes_on_the_results": {"doubts": ["Another proposed path, which might be lower, came to nothing in DFT."]}}]}}, "co_reactant_on_the_clean_surface": {"TiN(100)": {"cell": "1.16 nm², 104 atoms before the gas, 3×3 k-points and 510 eV", "whole_molecule": {"held_by": "no bond or hydrogen bond, going by distances", "shortest_distances_Å": {"its H to the face's Ti": 2.24}, "bader_charge_of_the_bound_molecule_e": -0.02, "binding_energy_eV": {"r²SCAN+rVV10": -0.18, "rev-vdW-DF2": -0.12, "optB88-vdW": -0.13, "spread": "0.06 eV (33%)"}, "vibrations": "calculated", "desorption": {"log10_rate_constant_per_second": {"r²SCAN+rVV10": ["at once", "at once", "at once"], "rev-vdW-DF2": ["at once", "at once", "at once"], "optB88-vdW": ["at once", "at once", "at once"]}}}, "fastest_reaction_by_r²SCAN+rVV10_at_250_C": {"equation": "H₂ → H* + H*, on the face's metal atoms", "doubts": ["Some of these results are doubtful; see the notes after them."], "sort": "scission of its H–H bond on the face's metal atoms", "lengths_at_its_top_Å": {"H–H, parting": 1.4}, "bader_charge_of_the_gas's_atoms_at_its_end_e": -1.01, "barrier_eV": {"r²SCAN+rVV10": 1.18, "rev-vdW-DF2": 1.27, "optB88-vdW": 1.26, "spread": "0.09 eV (8%)"}, "top_eV": {"r²SCAN+rVV10": 1.01, "rev-vdW-DF2": 1.16, "optB88-vdW": 1.13, "spread": "0.15 eV (15%)"}, "reaction_energy_eV": {"r²SCAN+rVV10": 0.34, "rev-vdW-DF2": 0.64}, "vibrations": "calculated", "notes_on_the_results": {"doubts": ["By r²SCAN+rVV10 at 250 °C its H could return within a second, so its rate holds only if that H is carried off."]}}, "log10_rate_of_the_fastest_reaction_per_site_per_second": {"r²SCAN+rVV10": [-7.3, -5.1, -3.6], "rev-vdW-DF2": [-9.1, -6.6, -4.8], "optB88-vdW": [-8.8, -6.3, -4.6], "spread": [1.8, 1.5, 1.2]}, "other_reactions": [{"equation": "H₂ → H* + H*, with one H going to the face's N", "r²SCAN+rVV10": {"top_eV": 0.68, "reaction_energy_eV": 0.59}, "notes_on_the_results": {"doubts": ["At 250 °C its product mostly falls back."]}}]}}, "co_reactant_on_what_the_precursor_leaves_at_250_C": {"Si₃N₄": {"the_fragment": "It's the product of N–H* + Ru(cymene)(chd) → N–Ru(cymene)(chd·H)*. The fragment is taken as given. By r²SCAN+rVV10 at 250 °C and 10 Pa it forms at 10^-6.7 s⁻¹ for each site, and falls back at 10^7.0 s⁻¹. ·H₂ marks a ligand that has taken up two hydrogens. An atom that is called the face's may be the fragment's.", "cell": "1.16 nm², 144 atoms before the gas, 1×1 k-points and 510 eV", "whole_molecule": {"held_by": "no bond or hydrogen bond, going by distances", "shortest_distances_Å": {"its H to the face's N": 2.53}, "bader_charge_of_the_bound_molecule_e": -0.01, "binding_energy_eV": {"r²SCAN+rVV10": -0.11, "rev-vdW-DF2": -0.1, "optB88-vdW": -0.14, "HSE06-D3(BJ)": -0.14, "ωB97M-V": -0.14, "spread": "0.04 eV (36%)"}, "vibrations": "calculated", "desorption": {"log10_rate_constant_per_second": {"r²SCAN+rVV10": ["at once", "at once", "at once"], "rev-vdW-DF2": ["at once", "at once", "at once"], "optB88-vdW": ["at once", "at once", "at once"], "HSE06-D3(BJ)": ["at once", "at once", "at once"], "ωB97M-V": ["at once", "at once", "at once"]}}}, "fastest_reaction_by_r²SCAN+rVV10_at_250_C": {"equation": "Ru(cymene)(chd·H)* + H₂ → Ru(chd·H)(H₂)* + cymene, with the co-reactant's H–H bond parted", "doubts": ["Its top is the highest structure on the lowest way through all that DFT's search calculated, and may be no true saddle.", "Some of these results are doubtful; see the notes after them."], "sort": "displacement of the fragment's cymene", "lengths_at_its_top_Å": {"Ru–C, parting": 2.16, "Ru–H, forming": 2.34}, "barrier_eV": {"r²SCAN+rVV10": 0.49, "rev-vdW-DF2": 0.55, "optB88-vdW": 0.54, "HSE06-D3(BJ)": 0.56}, "top_eV": {"r²SCAN+rVV10": 0.38, "rev-vdW-DF2": 0.45, "optB88-vdW": 0.4, "HSE06-D3(BJ)": 0.42, "ωB97M-V": 0.38, "spread": "0.07 eV (18%)"}, "reaction_energy_with_the_by_product_in_the_gas_eV": {"r²SCAN+rVV10": 0.29, "rev-vdW-DF2": 0.3, "optB88-vdW": 0.53, "HSE06-D3(BJ)": 0.34, "ωB97M-V": 0.38, "spread": "0.24 eV (83%)"}, "desorption_barrier_of_the_by_product_eV": {"r²SCAN+rVV10": 0.79, "rev-vdW-DF2": 0.74, "optB88-vdW": 1.04, "HSE06-D3(BJ)": 0.89, "ωB97M-V": 0.89, "spread": "0.30 eV (38%)"}, "vibrations": "calculated and estimated", "log10_prefactor_per_second_at_250_C": 12.3, "notes_on_the_results": {"doubts": ["An approximate top stands in for its transition state, so its rate is rough.", "A stretch of that way, between two like minima, has no located saddle, and a higher one may lie there.", "Bonds changed as its surface was relaxed, so that may differ from its description.", "On its path the molecule comes near its periodic image, so the values include that contact."]}}, "log10_rate_of_the_fastest_reaction_per_site_per_second": {"r²SCAN+rVV10": [-1.4, -0.3, 0.5], "rev-vdW-DF2": [-2.2, -0.9, 0.0], "optB88-vdW": [-1.7, -0.5, 0.3], "HSE06-D3(BJ)": [-1.9, -0.7, 0.2], "ωB97M-V": [-1.4, -0.2, 0.5], "spread": [0.8, 0.7, 0.5]}, "other_reactions": [{"equation": "Ru(cymene)(chd·H)* + H₂ → RuH(cymene)* + chd·H₂", "doubts": ["Some of these results are doubtful; see the notes after them."], "r²SCAN+rVV10": {"reaction_energy_with_the_by_product_in_the_gas_eV": 1.19, "the_same_with_the_product_settled_to_a_lower_form_which_the_rates_do_not_use_eV": 0.07}, "notes_on_the_results": {"doubts": ["No path was found.", "Bonds changed as its surface was relaxed, so that may differ from its description."]}}, {"equation": "Ru(cymene)(chd·H)* + H₂ → RuH(cymene)(chd·H)* + H*, with that H on an atom that held the fragment, and then RuC₁₆H₂₄ leaves to the gas", "doubts": ["Some of these results are doubtful; see the notes after them."], "r²SCAN+rVV10": {"top_eV": 0.9, "reaction_energy_with_the_by_product_in_the_gas_eV": -0.05}, "notes_on_the_results": {"doubts": ["Bonds changed as its surface was relaxed, so that may differ from its description.", "Its by-product was taken away and the rest relaxed. A short scan of any bond that held it met nothing harder than the reaction itself, but no saddle was searched for, so the rate is an upper limit."]}}]}}, "run_times": {"about": "Measured hours of all the calculations that this pair draws on, most of which other records share. A card is a GPU.", "programs": ["dft", "dft", "PET-MAD-S 1.6.0", "simple-dftd3 1.7"], "r²SCAN+rVV10": {"core_hours": 1487.88}, "rev-vdW-DF2": {"core_hours": 50.41}, "optB88-vdW": {"core_hours": 49.03}, "HSE06-D3(BJ)": {"core_hours": 51.34, "card_hours": 0.01}, "ωB97M-V": {"core_hours": 141.2, "card_hours": 0.01}, "searches, and other runs": {"core_hours": 419.82, "card_hours": 0.28}}}